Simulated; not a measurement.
{"title": "Oxidant's insertion, on α-cristobalite SiO₂(101) with 4.9 single silanols per nm²: first AlH₃(NEtMe₂) binds at O–H and loses H as H₂; and in this step O₃ enters the grafted atom's bond to H", "sort": "oxidant's insertion", "process": "Steps of this sort occur in a co-reactant's half-cycle of atomic layer deposition. These molecules and this surface are one of many combinations that were calculated for comparison, and need not be a working process.", "equation": "O–AlH₂(NEtMe₂)* + O₃ → O–AlH(NEtMe₂)(OOOH)*", "notation": "A star marks what is bound to the surface. The atoms before a grafted atom count the surface's hydrogens that its ligands have taken, and it may be bonded to more. NEtMe₂ is ethyldimethylamine.", "surface": "α-cristobalite SiO₂(101) with 4.9 single silanols per nm², carrying the product of O–H* + AlH₃(NEtMe₂) → O–AlH₂(NEtMe₂)* + H₂. Its Al atom is bonded to one O of the face's own", "molecules": ["AlH₃(NEtMe₂), (ethyldimethylamine)trihydridoaluminium (DMEAA)", "O₃, ozone"], "series": [{"series": "on α-cristobalite SiO₂(101) with 4.9 single silanols per nm²: first a precursor of Al binds at O–H and loses H as H₂; and in this step O₃ enters the grafted atom's bond to H", "what_changes": "the rest of the precursor", "here": "AlH₃(NEtMe₂)"}], "method": {"slab": "The slab was cut from the bulk crystal, with two sheets of tetrahedra. Its lowest layers are held at the bulk's places, and their cut bonds are capped with H. Its top was annealed with the learned potential PET-MAD-S 1.6, and r²SCAN+rVV10 then chose among several forms. The cell has r²SCAN+rVV10's own lattice constants. For this record DFT relaxed all but the 40 held atoms of the slab's 130 (AlSi₃₂C₄H₂₈NO₆₄), in a periodic cell of 12.86 by 12.86 Å at 99° (1.63 nm²) that is 25 Å high.", "dft": "Plane-wave PAW DFT in our DFT code, with a cutoff of 540 eV (around which the plane waves fade out), the Γ point alone, Gaussian smearing of 0.01 eV and a dipole correction. Each gas is one molecule in a box, at the same cutoff. Structures were converged on r²SCAN+rVV10's own forces, to 0.03 eV/Å unless a doubt says otherwise, by our optimiser, in which a learned potential only chooses the next point. Each energy is then a single point with a search for lower electronic states, magnetic ones included. The values in HSE06-D3(BJ), rev-vdW-DF2 and RPBE are such single points on r²SCAN+rVV10's structures, and not those methods' own minima or saddles. RPBE has no dispersion term, so can put a state that dispersion binds, as it does a large adsorbed molecule, far too high.", "search": "Paths were searched with the potential PET-MAD (PET-MAD-S 1.6, learned from r²SCAN without spin), with D3(BJ) added. From 2 choices of reacting atoms it relaxed 336 poses with the bonds half made, tried to climb from 60 of them to saddles, and drove the bonds from 30 other starts, and found 22 paths, repeats included. A second learned potential made 165 further searches for saddles and relaxed 200 poses of the adsorbed gas. The path that is given began as the second potential's proposal. 4 of the lowest paths were then tried in DFT. The record gives one that runs downhill from the gas if there is one, and otherwise the lowest, preferring those without side reactions. A lower path, or another reaction altogether, may exist. Any barrier between the gas and the path's start wasn't searched for in DFT.", "zero_point_terms": "They are harmonic, from the vibrations of 8 atoms at and around the reacting bonds, with all the others held. Each is for r²SCAN+rVV10's own states, and needn't suit a method whose value is between others."}, "known_errors": ["This sort of step hasn't been checked against measurements. Where 17 of our saddles' energies from the gas were set against experiments, mostly for small molecules on silicon and metals, r²SCAN+rVV10 was off by 0.38 eV on average (70% of their mean size), and too low in 16. On the same structures the error was 0.30 eV (55%) in rev-vdW-DF2, 0.28 eV (51%) in RPBE.", "In 97 random steps of this kind, searched with one potential, a second search with twice the tries found a path more than 0.1 eV lower, or one with no barrier, in 16, where barriers averaged 0.9 eV. Three slower ones hadn't ended, and neither search can find a mechanism that wasn't among its routes.", "On our structures, mostly of non-metals, VASP's single points repeated 133 of r²SCAN+rVV10's barriers to 0.008 eV on average (1% of their mean size), and 159 reaction energies to 0.012 eV (1%). A finer k-mesh moved such values by under 0.01 eV on average (under 1%), and by 0.17 eV at most.", "Energies are electronic ones, extrapolated to no smearing, with no zero-point, thermal or entropy terms and no spin–orbit coupling. They hold for this slab and coverage, and the slab's size wasn't varied for this case."], "doubts": ["Ozone is partly a diradical, which one determinant describes poorly, so its barriers are less sure than the others'."], "reacting_bonds": {"site_and_mechanism": "with an end oxygen going to each atom", "bonds_to_form": ["Al112–O131", "H114–O133"], "bonds_to_break": ["Al112–H114"]}, "outcome": "No barrier was found along this path. DFT followed it downhill to the reacted state. It starts 0.22 eV below the reactants apart, with the gas's nearest atom 2.7 Å from one of the surface's. The gas can also stay whole, as the adsorbed complex, and the barrier from that is unknown.", "values": [{"quantity": "barrier from the path's start to its end", "definition": "No saddle was found, in r²SCAN+rVV10. The other methods didn't test that.", "eV": {"r²SCAN+rVV10": 0.0}}, {"quantity": "adsorption energy", "definition": "The energy of the adsorbed complex less that of the reactants apart. It's negative where the gas binds, before it reacts. Only places near the reacting sites were searched.", "eV": {"r²SCAN+rVV10": -0.38, "HSE06-D3(BJ)": -0.26, "rev-vdW-DF2": -0.31, "RPBE": 0.12}, "agreement": "The slab's 3 methods with dispersion agree on the sign, and span 0.12 eV, or 32% of r²SCAN+rVV10's value. RPBE, without dispersion, has the opposite sign to r²SCAN+rVV10.", "zero_point_term_to_add_eV": {"r²SCAN+rVV10": 0.02}}, {"quantity": "reaction energy", "definition": "The energy of the path's end less that of the reactants apart. It's negative where the step releases energy. The product is the minimum in which this path ends, and may not be the lowest.", "eV": {"r²SCAN+rVV10": -4.21, "HSE06-D3(BJ)": -4.16, "rev-vdW-DF2": -3.78, "RPBE": -3.07}, "agreement": "The slab's 3 methods with dispersion agree on the sign, and span 0.43 eV, or 10% of r²SCAN+rVV10's value. RPBE, without dispersion, has the same sign as r²SCAN+rVV10.", "zero_point_term_to_add_eV": {"r²SCAN+rVV10": 0.21}}, {"quantity": "reaction energy to the lowest product found", "definition": "The same equation's energy, to the lowest product of a separate search over sites and conformers, which a learned potential proposed and DFT relaxed. No path to that product was calculated. This case's series take this value. Its route or site, before it relaxed: with an end oxygen going to each atom. In it Al112 is bonded to H114, O98, O131 and N117; H113 is bonded to O133; O131 is bonded to O132 and Al112; O133 is bonded to H113 and O132.", "eV": {"r²SCAN+rVV10": -4.37, "HSE06-D3(BJ)": -4.34, "rev-vdW-DF2": -3.97, "RPBE": -3.37}, "agreement": "The slab's 3 methods with dispersion agree on the sign, and span 0.40 eV, or 9% of r²SCAN+rVV10's value. RPBE, without dispersion, has the same sign as r²SCAN+rVV10."}], "states": {"about": "All of these are r²SCAN+rVV10's, unless a key names another method. An atom's number is its place in the cell, and a bonded neighbour is any atom within about 1.3 times the sum of the covalent radii, which at a saddle can be a mere contact. Energies count from the surface before the step, with any arriving gas far away. Stiff vibrations are the harmonic ones above 1300 cm⁻¹, of the atoms around the reacting bonds alone. Atoms' moments are Hirshfeld's. A slab's gap and edges are those of the whole thin slab at its k-points, surface states and underside included, so they aren't the material's own. Where a molecule has no bound empty level, its LUMO is a state of its box. The dipole is the whole cell's, and is positive where its positive end is on top.", "in_order": [{"state": "the surface before the step", "is": "a minimum", "lengths_Å": {"Al112–H114": 1.59}, "stiff_vibrations_per_cm": [1812, 1904], "bonded_neighbours_Å": {"Al112": "H114 1.59, H113 1.61, O98 1.72, N117 2.02", "H114": "Al112 1.59"}, "bader_charges_e": {"Al112": 2.43, "H114": -0.76}, "gap_eV": {"r²SCAN+rVV10": 5.63, "HSE06-D3(BJ)": 6.37}, "band_edges_from_the_vacuum_eV": {"r²SCAN+rVV10": {"highest_filled": -6.56, "lowest_empty": -0.93}, "HSE06-D3(BJ)": {"highest_filled": -7.14, "lowest_empty": -0.77}}, "dipole_e_Å": 0.53}, {"state": "the arriving gas", "is": "a molecule of O₃", "bonded_neighbours_Å": {"O131": "O132 1.27", "O133": "O132 1.27"}, "bader_charges_e": {"O131": -0.1, "O133": -0.1}, "moments_muB": {"molecule": 0.0, "O131": 0.34, "O133": -0.34}, "homo_lumo_gap_eV": {"r²SCAN+rVV10": 2.37, "HSE06-D3(BJ)": 4.42}}, {"state": "the adsorbed complex", "is": "a minimum off the path, the lowest that was found with the gas whole, which may lie at another site", "energy_eV": -0.38, "lengths_Å": {"O131–H101": 2.03, "O133–Si82": 3.37}, "stiff_vibrations_per_cm": [1798, 1861], "bonded_neighbours_Å": {"Si82": "O86 1.62, O58 1.62, O80 1.62, O105 1.62", "H101": "O97 0.97", "O131": "O132 1.28", "O133": "O132 1.26"}, "bader_charges_e": {"Si82": 3.35, "H101": 0.62, "O131": -0.15, "O133": -0.09, "sum over the atoms from the gas": -0.02}, "moments_muB": {"cell": 0.0, "O133": -0.3, "O131": 0.29}, "gap_eV": {"r²SCAN+rVV10": 0.63, "HSE06-D3(BJ)": 2.07}, "dipole_e_Å": 0.64}, {"state": "the path's start", "is": "no minimum, but the point from which DFT's free relaxation began, as the potential's search placed it", "energy_eV": -0.22, "lengths_Å": {"Al112–O131": 3.57, "H114–O133": 2.71, "Al112–H114": 1.61}}, {"state": "the path's end", "is": "a minimum", "energy_eV": -4.21, "lengths_Å": {"Al112–O131": 1.78, "H114–O133": 0.98, "Al112–H114": 3.07}, "stiff_vibrations_per_cm": [1406, 1899, 3529], "bonded_neighbours_Å": {"Al112": "H113 1.59, O98 1.71, O131 1.78, N117 1.99", "H114": "O133 0.98", "O131": "O132 1.41, Al112 1.78", "O133": "H114 0.98, O132 1.46"}, "bader_charges_e": {"Al112": 2.5, "H114": 0.59, "O131": -0.77, "O133": -0.61, "sum over the atoms from the gas": -1.46}, "gap_eV": {"r²SCAN+rVV10": 4.75, "HSE06-D3(BJ)": 6.54}, "dipole_e_Å": 0.47}]}, "structures": {"about": "Positions in Å of the reacting groups and the atoms that hold them, with the vacuum along +z. The slab is periodic in its plane, so two bonded atoms may be printed a cell apart. The minima and saddles are r²SCAN+rVV10's.", "the path's start": "O98 1.45 11.19 13.83; Al112 2.06 11.48 15.41; H113 2.30 13.06 15.64; H114 2.99 10.39 16.13; N117 0.37 11.22 16.51; O131 4.23 11.52 18.24; O132 4.49 10.32 18.50; O133 3.50 9.53 18.65", "the path's end": "O98 1.29 11.10 13.90; Al112 1.40 11.47 15.56; H113 1.54 13.02 15.88; H114 2.44 8.86 14.32; N117 -0.27 10.94 16.50; O131 2.52 10.44 16.48; O132 3.45 9.76 15.66; O133 2.82 8.54 15.17"}, "run_times": ["search for the lowest product with the learned potential PET-MAD and D3(BJ), 2 runs (132 to 133 atoms): 850 to 1,001 s each on 16 vCPUs (AMD EPYC).", "first guesses at the step's saddles with the learned potential PET-MAD and D3(BJ), 3 runs (132 to 133 atoms): 489 to 622 s each on 16 vCPUs (AMD EPYC).", "relaxations with a learned potential, and not DFT, 4 runs (130 to 133 atoms): 22 to 54 s each on one shared H100.", "checks of the proposed structures with the learned potential PET-MAD and D3(BJ), 4 runs (132 to 133 atoms): 63 to 271 s each on 8 vCPUs (AMD EPYC).", "r²SCAN+rVV10 relaxation in our DFT code, with the learned potential PET-MAD choosing the steps, 22 runs (112 to 133 atoms): 32 to 1,938 s each on 16 vCPUs (AMD EPYC, Intel Xeon).", "r²SCAN+rVV10 single point in our DFT code, with a search for lower electronic states, 24 runs (112 to 133 atoms): 43 to 400 s each on 16 vCPUs (AMD EPYC, AMD EPYC 9755, Intel Xeon, Intel Xeon 6975P-C).", "r²SCAN+rVV10 relaxation of a molecule in our DFT code, with the learned potential PET-MAD choosing the steps, 3 runs (3 to 20 atoms): 18 to 57 s each on 8 vCPUs (AMD EPYC, Intel Xeon).", "r²SCAN+rVV10 single point of a molecule in our DFT code, with a search for lower electronic states, 3 runs (3 to 20 atoms): 31 to 55 s each on 8 vCPUs (AMD EPYC).", "search for the step's paths with the learned potential PET-MAD and D3(BJ), 2 runs (133 atoms): 5,767 to 13,575 s each on 16 vCPUs (AMD EPYC).", "searches for saddles and their ends with a learned potential, and not DFT, 6 runs (133 atoms): 25 to 258 s each on one shared H100.", "turning groups about their bonds, with no energies, 2 runs: 3 s each on 4 vCPUs (AMD EPYC).", "r²SCAN+rVV10 search for saddles and their ends in our DFT code, with the learned potential PET-MAD choosing the steps, 2 runs (133 atoms): 10,378 to 19,584 s each on 16 vCPUs (AMD EPYC, Intel Xeon).", "rev-vdW-DF2 single point of a molecule in our DFT code, with a search for lower electronic states (3 atoms): 19 s on 8 vCPUs (AMD EPYC).", "RPBE single point of a molecule in our DFT code, with a search for lower electronic states (3 atoms): 10 s on 8 vCPUs (AMD EPYC).", "HSE06-D3(BJ) single point of a molecule in our DFT code, with a search for lower electronic states (3 atoms): 12 s on 8 vCPUs (AMD EPYC).", "ωB97M-V single point of a molecule in our DFT code, with a search for lower electronic states (3 atoms): 31 s on 8 vCPUs (AMD EPYC).", "rev-vdW-DF2 single point in our DFT code, with a search for lower electronic states, 3 runs (130 to 133 atoms): 56 to 250 s each on 16 vCPUs (Intel Xeon).", "RPBE single point in our DFT code, with a search for lower electronic states, 3 runs (130 to 133 atoms): 30 to 89 s each on 16 vCPUs (AMD EPYC, Intel Xeon).", "HSE06-D3(BJ) single point in our DFT code, with a search for lower electronic states, 3 runs (130 to 133 atoms): 16 to 18 s each on one H100.", "ωB97M-V single point in our DFT code, with a search for lower electronic states, 2 runs (130 to 133 atoms): 28 to 30 s each on one H100.", "r²SCAN+rVV10 force constants by finite differences in our DFT code, 5 runs (130 to 133 atoms): 299 to 4,059 s each on 16 vCPUs (AMD EPYC, Intel Xeon).", "r²SCAN+rVV10 force constants by finite differences in our DFT code (3 atoms): 103 s on 8 vCPUs (AMD EPYC).", "rev-vdW-DF2 single points on 2 structures in our DFT code, with a search for lower electronic states (133 atoms): 160 s on 16 vCPUs (AMD EPYC).", "RPBE single points on 2 structures in our DFT code, with a search for lower electronic states (133 atoms): 161 s on 16 vCPUs (Intel Xeon 6975P-C).", "HSE06-D3(BJ) single points on 2 structures in our DFT code, with a search for lower electronic states (133 atoms): 31 s on one H100."]}